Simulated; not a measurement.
{"formula": "Mg2Pd9Zn", "space_group": "P4/mmm", "property": "electric field gradients and quadrupole couplings", "method": {"name": "r²SCAN", "program": "our DFT code", "known_error": "In our tests on 74 crystals, 83 quadrupole couplings of various elements lay typically 10% from the measured ones, and within 25% four times in five, though small ones can be far off."}, "notes": ["The gradients are for atoms at rest. Vzz is the tensor's principal value of largest size. A coupling is the size of eQVzz/h, for the isotope's tabulated quadrupole moment Q (Stone, IAEA, INDC(NDS)-0833, 2021). A site's number counts its element's sites in the structure's order."], "caution": "Some of these results are doubtful; see the notes after them.", "structure": {"cell": {"a": 3.91, "c": 11.747}, "sites": [["Mg", "2g", 0, 0, 0.3306], ["Pd", "1c", 0.5, 0.5, 0], ["Pd", "2e", 0, 0.5, 0.5], ["Pd", "2h", 0.5, 0.5, 0.3318], ["Pd", "4i", 0, 0.5, 0.1621], ["Zn", "1a", 0, 0, 0]], "relaxed_in": "r²SCAN", "starting_structure": "a calculated one from the Alexandria database"}, "values": {"sites": {"Mg": {"Vzz_1e21_V_per_m2": 0.02}, "Pd1": {"Vzz_1e21_V_per_m2": -1.5, "asymmetry": 0.0, "isotope": "105Pd", "quadrupole_coupling_size_MHz": 24.0, "highest_NQR_line_MHz": 7.2}, "Pd2": {"Vzz_1e21_V_per_m2": -4.22, "asymmetry": 0.18, "isotope": "105Pd", "quadrupole_coupling_size_MHz": 67.3, "highest_NQR_line_MHz": 20.1}, "Pd3": {"Vzz_1e21_V_per_m2": -4.55, "asymmetry": 0.0, "isotope": "105Pd", "quadrupole_coupling_size_MHz": 72.6, "highest_NQR_line_MHz": 21.8}, "Pd4": {"Vzz_1e21_V_per_m2": -2.72, "asymmetry": 0.09, "isotope": "105Pd", "quadrupole_coupling_size_MHz": 43.4, "highest_NQR_line_MHz": 13.0}, "Zn": {"Vzz_1e21_V_per_m2": -0.17, "asymmetry": 0.0, "Vzz_axis": "along c", "isotope": "67Zn", "quadrupole_coupling_size_MHz": 0.515, "highest_NQR_line_MHz": 0.154}}}, "ground_state": {"method": "r²SCAN", "program": "our DFT code", "energy_above_hull_meV_per_atom": 27, "magnetic_order": "none"}, "notes_on_the_results": {"notes": ["The gradient at Pd1, Pd2, Pd3 and Pd4 is what is left of large parts that cancel. In our repeats of gradients over 0.3 × 10²¹ V/m² that passed our other checks, our DFT code's and VASP's sizes differed by over a quarter at 3 of 36 sites of Pd and 12 of 55 of Pt.", "At Mg, Pd1, Pd2, Pd3 and Pd4, a coarser mesh of k-points may change the gradient by up to a quarter, or by 0.04 × 10²¹ V/m² where it is small.", "At Mg the asymmetry comes out as 0.00, and 25Mg's coupling and highest NQR line as 0.108 and 0.032 MHz. Only Vzz is given as a value, and it shows only that the gradient is near zero, since in a metal so small a one may be mostly the k-mesh's noise."]}, "run_times": {"this_property": ["Our DFT code, r²SCAN single point with electric field gradients (12 atoms, 1,024 k-points): 12 s on 16 vCPUs (AMD EPYC).", "Our DFT code, r²SCAN single point with electric field gradients (12 atoms, 486 k-points): 23 s on 4 vCPUs (AMD EPYC).", "Together these used 4.7 vCPU-minutes."]}}